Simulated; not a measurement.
{"material": "amorphous SiO₂/largely crystalline HfO₂ with an oxide layer of 75% Sc and 25% Ag", "family": "dipole layers between amorphous silica and largely crystalline hafnia", "design": {"dopant": "Sc", "codopant": "Ag", "share": 25}, "added_cations_1e14_per_cm2": {"Ag": 1.81, "Sc": 5.44}, "method": "Learned potentials made this structure. NEP89 quenched the two films, and PET-MAD relaxed them, and then, with every mass set to 25 u, melted the middle of the stack at 5000 K, held it at 3200 K for 4.5 ps, cooled it to 1400 K in 9 ps and then to 100 K, and relaxed it. r²SCAN in our DFT code at 500 eV (PAW, Γ point, dipole correction) then relaxed it for up to 12 steps, towards 0.12 eV/Å. Atoms tagged 0 stayed where the potentials put them, and those tagged 2 moved as one body. The undoped stacks' and crystalline oxides' values were calculated beforehand in our DFT code, with the same PAW files. A threshold shift is the vacuum step of a blank, which is the same stack with a layer of HfO₂, less this stack's.", "check_against_measurements": {"summary": "This method missed its check against measured shifts twice. At first, against the stack with no layer, only three of La, Al, Y, Mg and Sc had the right sign, where four were asked. The blank was brought in after that, and Ti, Ta, Sr and three lanthanides were tried, the last with Y standing in for them in the melt. Differences between layers were then 0.32 V off (root mean square), where 0.25 was allowed and predicting no change gives 0.44. Against the blank, ten of the 11 shifts were too negative, and two of the three measured as positive weren't reproduced. The most negative shift was about twice the largest reported for it, and for the four new elements with negative measured shifts, differences were no better than predicting none. So the check supports a large change's direction, and not its size. Most measured doses are unknown, and two values are inferred from abstracts. The other elements, and the gap, thickness and energy, are unchecked.", "properties": {"threshold shift": {"bar": "missed, with differences between layers 0.32 V off, where 0.25 was allowed and predicting no change gives 0.44, and two of three measured positive shifts not reproduced", "least_change_taken_as_resolved": "0.75 V"}}}, "limits": "There is no silicon channel, gate metal or fixed charge, and the layer was put at the interface by hand. The potentials have no explicit long-range electrostatics. PET-MAD's energies favour large dipoles more than r²SCAN's do, so it probably exaggerates differences between layers. The slab's free faces can set its gap. The melt's height is fixed by an assumed volume for each oxide, which the added thickness mostly repeats.", "zero_of_the_shifts": "The blank only adds HfO₂ to HfO₂, which should shift nothing, yet its vacuum step lies 0.26 ± 0.05 V from that of the stack with no layer, for an unknown cause. So the zero of these shifts is unsure by about that much, and those from the blank were mostly more negative than the measured ones.", "cells": 125, "threshold_shift_V": {"mean": -0.388, "standard_error": 0.074}, "added_thickness_angstrom": {"mean": 2.094, "standard_error": 0.022}, "slab_gap_r2SCAN_plus_HSE06_opening_eV": {"mean": 4.334, "standard_error": 0.057}, "energy_per_cation_from_crystalline_oxide_eV": {"mean": 0.222, "standard_error": 0.033}, "single_cells_shifts_V": [-0.76, -1.24, -0.35, -0.6, -2.16, -0.36, -0.15, -1.71, -1.91, 0.48, -0.19, -0.21, -0.46, -0.09, 0.73, -0.86, -0.87, -1.4, -0.02, 0.77, -1.31, 0.43, -0.7, -0.12, -1.05, -0.26, -1.54, -0.36, 2.67, 0.19, 0.41, -1.28, -1.41, -0.21, -1.78, -0.66, -0.42, -0.2, 0.64, 1.22, 0.64, -0.32, -2.97, 0.53, 0.82, 0.26, 0.88, 0.04, 0.3, -0.6, 0.67, 0.36, -0.95, -0.22, -0.89, -0.32, -1.01, -0.44, -1.54, -1.24, -0.85, -1.19, -0.11, -0.16, 0.02, 0.68, -0.99, -0.84, -0.26, 0.51, -0.04, 0.66, 0.16, 0.41, 0.74, -0.6, -1.65, -0.54, -0.59, 0.47, 0.14, -0.03, 0.42, -0.49, -0.4, -0.91, -0.81, -0.32, -1.42, -0.16, 0.18, -1.4, -0.45, -1.87, -0.56, -0.34, -0.26, -1.46, -1.57, -0.35, 0.82, 0.2, -0.65, 1.12, -0.46, -0.85, -0.11, -2.47, -1.03, -0.64, 0.55, 0.33, 0.23, -0.61, -1.38, -1.55, -0.12, 0.45, -0.12, -0.75, 0.02, -1.23, -0.48, 0.11, -0.5], "report": "Means over 125 cells, each ± its standard error. Learned potentials melted, quenched and relaxed them, and r²SCAN relaxed their middles further.\nLeft out: 3 because an atom of the melt reached an outer face.\nThreshold shift from the blank: −0.39 ± 0.07 V. Single cells scatter by 0.83 V, with quartiles of −0.87, −0.35 and +0.18 V.\nThat is a dipole of −0.14 ± 0.03 D for each added cation, counted positive where the hafnia's side is positive.\nFrom the stack with no layer, the shift would be −0.12 ± 0.09 V. The check against measurements didn't settle which zero is better.\nFormal ionic charges on the same atoms, with no electronic screening, would give −0.87 ± 0.28 V from the blank.\nIn 4 of the cells, HSE06 at fixed atoms moves the shift by −0.03 ± 0.02 V. That isn't included.\nNo measured shift was compared for Ag.\nMeasured with Sc alone, in other stacks: −0.05 V for a whole film of its oxide, with fixed charge taken out (Adachi et al., ECS Transactions 11(4), 157, 2007).\nAg: effective coordination number 3.4, with Ag–O bonds of 2.34 Å. Of its oxygens, 63% also bind Si and 42% Hf. Its depths have a standard deviation of 2.5 Å.\nSc: effective coordination number 4.7, with Sc–O bonds of 2.06 Å. Of its oxygens, 43% also bind Si and 62% Hf. Its depths have a standard deviation of 1.9 Å.\nAgainst the stack with no layer, Si–O–Si bridges change by −2.3 ± 0.2 a cell, and oxygens on just one Si by +4.6 ± 0.3. Against the blank, whose HfO₂ itself opens about two bridges, they change by −0.2 ± 0.2 and +0.5 ± 0.4.\nThickness added to the stack with no layer: +2.09 ± 0.02 Å. The melt was held 2.13 Å taller, by an assumed 29.4 Å³ for each added cation with its oxygen, so this thickness mostly repeats an input.\nGap of the whole slab: 4.33 ± 0.06 eV, against 5.09 in the blank. It is r²SCAN's mean of 3.22 eV, plus the 1.11 eV that HSE06 adds in 4 of the cells.\nIn r²SCAN the highest filled state lies 52% on O, 44% on Ag, with 8% in the two unmelted outer layers. In r²SCAN the lowest empty state lies 43% on O, 20% on Ag, 20% on Hf, 12% on Sc, with 28% in the two unmelted outer layers. A state's shares are as our DFT code divides it among the atoms, and another division would give other shares.\nEnergy to take in a cation from Ag₂O (space group 224, relaxed in r²SCAN in VASP) and Sc₂O₃ (space group 206, relaxed in r²SCAN in VASP): +0.22 ± 0.03 eV. It includes what the fast quench leaves in the glass.\nr²SCAN's root mean square force on the melted atoms was 0.18 eV/Å before it relaxed them. The largest force left in a cell has a median of 0.10 eV/Å, and is at most 4.36.", "run_times": ["melt and quench of 2 cells with the learned potential PET-MAD, 64 runs (162 atoms): 1,986 to 4,595 s each on 4 vCPUs (AMD EPYC, Intel Xeon).", "r²SCAN relaxation in our DFT code, 125 runs (162 atoms): 136 to 668 s each on 16 vCPUs (AMD EPYC, Intel Xeon).", "HSE06 single point in our DFT code, 4 runs (162 atoms): 524 to 683 s each on 16 vCPUs (AMD EPYC)."]}